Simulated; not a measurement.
{"formula": "Cs3La2PuSe6", "space_group": "C2/m", "property": "effective masses", "method": {"name": "r²SCAN+rVV10 without spin–orbit coupling or phonons, as the bare bands' conductivity masses, averaged over each edge's carriers at 300 K", "program": "The DFT code and BoltzTraP2 26.3.1"}, "notes": ["A carrier's mass is the harmonic mean over directions.", "The distance to the next band is the least at one k-point, among the states within 0.1 eV of the edge.", "A density-of-states mass is that of one band with both spins which would hold as many carriers.", "The moments are held in their order, which a real crystal may have lost at 300 K. Another order, even of nearly the same energy, can halve or double a heavy mass.", "Values are capped at 50 mₑ. A heavier mass is only rough, and the interpolation's noise can make it far too light.", "In reality an actinide's 5f bands are much changed by spin–orbit coupling and by correlation, which are left out, so the figures for any edge that is made of them are only a rough guide.", "Coordinates of k are in the reciprocal axes of the conventional cell.", "The remaining notes are on the crystal's structure and ground state.", "A partly filled 5f shell has several states in r²SCAN, and a calculation can end in one that is up to 0.1 eV per atom above the lowest, with another gap and another ranking of the magnetic orders.", "r²SCAN puts the filled 5f levels of plutonium too high and the empty ones too low, so the real gap may be much wider than r²SCAN's.", "With spin–orbit coupling a gap in r²SCAN+rVV10 is usually too narrow, so it needn't be nearer the real one than the gap without.", "r²SCAN+rVV10 can choose the wrong magnetic order, or give one to a crystal that really has none."], "caution": "Some of these results are doubtful; see the notes after them.", "structure": {"cell": {"a": 7.661, "b": 13.225, "c": 8.689, "beta": 107.09}, "sites": [["Cs", "2a", 0, 0, 0], ["Cs", "4g", 0, 0.3315, 0], ["La", "4h", 0, 0.1665, 0.5], ["Pu", "2d", 0, 0.5, 0.5], ["Se", "4i", 0.2372, 0, 0.6923], ["Se", "8j", 0.2272, 0.3368, 0.6912]], "relaxed_in": "r²SCAN+rVV10", "starting_structure": "a calculated one from the Alexandria database"}, "values": {"electron_mass_mₑ": 27, "electron_masses_by_direction_mₑ": {"along b": 12, "at 18° from a": "over 50", "at 18° from the normal to the ab plane": "over 50"}, "electron_density_of_states_mass_mₑ": 13, "effective_density_of_conduction_states_at_300_K_per_cm3": 1.2e+21, "conduction_bottom_at": "near k = (0, 0.76, 0)", "distance_to_the_next_conduction_band_of_its_spin_eV": 0.0, "distance_to_the_conduction_bottom_of_the_other_spin_eV": 0.5, "hole_mass_mₑ": "over 50", "hole_masses_by_direction_mₑ": {"at 2° from a": "over 50", "at 2° from the normal to the ab plane": "over 50", "along b": "over 50"}, "hole_density_of_states_mass_mₑ": 16, "effective_density_of_valence_states_at_300_K_per_cm3": 1.6e+21, "valence_top_at": "near k = (0, 0.76, 0)", "distance_to_the_next_valence_band_of_its_spin_eV": 0.1, "distance_to_the_valence_top_of_the_other_spin_eV": 1.07}, "ground_state": {"method": "r²SCAN+rVV10", "program": "dft", "energy_above_hull_meV_per_atom": 3, "magnetic_order": "ferromagnetic", "kind_of_order_is_decided_in_this_method": false}, "notes_on_the_results": {"notes": ["Electrons, whose edge lies at a point near k = (0, 0.76, 0): 12.3 mₑ along b, 51 at 18° from a and 110 at 18° from the normal to the ab plane, with a harmonic mean of 27.3. Their density-of-states mass, that of one band with both spins which would hold as many carriers as all their valleys do, is 12.8 mₑ. At the edge's own wavevector, the next band of its spin lies 0.10 eV higher. Among the states within 0.1 eV of the edge, that vertical distance falls to zero. The other spin's edge lies about 0.50 eV higher.", "Holes, whose edge lies at a point near k = (0, 0.76, 0): 150 mₑ at 2° from a, 560 at 2° from the normal to the ab plane and 610 along b, with a harmonic mean of 300. Their density-of-states mass, that of one band with both spins which would hold as many carriers as all their valleys do, is 15.8 mₑ. At the edge's own wavevector, the next band of its spin lies 0.16 eV lower. Among the states within 0.1 eV of the edge, that vertical distance falls to about 0.10 eV. The other spin's edge lies about 1.07 eV lower.", "HSE06 puts the conduction bottom at zone-boundary point k = (0.5, 0.5, −0.5), so the electrons' masses may differ from these.", "HSE06 puts the valence top at Γ, so the holes' masses may differ from these.", "The gap of these bands, 0.99 eV, is well under HSE06's, 2.35, so their edges may be other states than the real ones, or have other shapes.", "The remaining notes are on the crystal's structure and ground state.", "The ground state's moments on plutonium are the spins alone, without the orbital moments that spin–orbit coupling brings. The real moments on plutonium, and their order, may be quite different, or they may vanish.", "The magnetic order is undecided, since the lowest states are too close to rank with confidence."], "on_the_method": {"known_error": "We have no test on magnets or on bands as narrow as its electrons' and holes', whose masses depend strongly on the functional, and whose real carriers often hop as small polarons."}}, "run_times": {"this_property": ["r²SCAN+rVV10 single point with band energies, 5 runs (12 atoms, 96 k-points, spin-polarised): from 2.1 min (bands at 52 k-points) to 3.9 min (bands at 320 k-points) on 16 vCPUs (Intel Xeon), summing to 16 min.", "BoltzTraP2, band interpolation and Boltzmann transport (12 atoms, 7 bands, 159 irreducible k-points): 3 s on 4 vCPUs (AMD EPYC).", "Together these used 4.3 vCPU-hours."]}}